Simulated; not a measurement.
{"formula": "Mg2IrH5", "space_group": "I4mm", "property": "Mössbauer parameters", "of": {"nucleus": "193Ir"}, "method": {"name": "r²SCAN", "program": "dft", "known_error": "These runs use's own PAW data, which differ from the ground state's."}, "notes": ["Spin–orbit coupling is left out, which can move the gradients at and beside Ir. In our tests it moved some heavy elements' by next to nothing, and Bi's in Bi₂Se₃ by over half."], "structure": {"cell": {"a": 4.562, "c": 6.97}, "sites": [["Mg", "4b", 0, 0.5, 0], ["Ir", "2a", 0, 0, 0.2481], ["H", "2a", 0, 0, 0.0083], ["H", "8c", 0.2448, 0.2448, 0.7615]], "relaxed_in": "r²SCAN", "starting_structure": "a calculated one from the Alexandria database"}, "values": {"sites": {"Ir": {"isomer_shift_mm_per_s": 0.44, "quadrupole_splitting_mm_per_s": -0.76, "Vzz_1e21_V_per_m2": -4.91, "asymmetry": 0, "Vzz_axis": "along c (towards a neighbouring H)"}}}, "ground_state": {"method": "r²SCAN", "program": "dft", "energy_above_hull_meV_per_atom": 0, "magnetic_order": "none"}, "notes_on_the_results": {"notes": ["The parameters are for atoms at rest. Velocities are for the γ ray of 73 keV. The splitting has the sign of eQVzz, for the ground level's tabulated quadrupole moment Q of +751 mb (Stone, IAEA, INDC(NDS)-0833, 2021).", "By Löwdin's projections in the DFT code, Ir's d orbitals hold 8.35 electrons, and dxy + dx²−y² − (dxz + dyz)/2 − dz² is −0.28, with z along the axis of Vzz. These counts move charge from anions to cations, so they compare only between sites with like neighbours, and to about 0.03 electron. A positive imbalance makes Vzz more positive, but uneven p orbitals, which aren't counted, often outweigh it.", "The isomer shift is against Ir metal, from the density at the nucleus by a straight line that is fitted to the measured shifts of 7 sites. So few sites make the known error itself unsure, and five of them are complex ions, which we calculated in salts of our own choice.", "The remaining notes are on the crystal's structure and ground state.", "At its size, the gap in r²SCAN is typically 20 to 40% too narrow, by our tests, and can be under half the real one."]}, "run_times": {"this_property": ["r²SCAN single point with electric field gradients (8 atoms, 8×8×8 k-mesh): 11 s on 4 vCPUs (Intel Xeon).", "r²SCAN single point (8 atoms, 8×8×8 k-mesh): 12 s on 4 vCPUs (Intel Xeon).", "Together these used 92 vCPU-seconds."]}}